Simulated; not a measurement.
{"material": "amorphous Ge₀.₉Ca₀.₁O₁.₉ on Si₃Ge", "family": "amorphous insulators on silicon, germanium and other cubic channels", "design": {"channel": "Si3Ge", "host": "Ge", "guest": "Ca", "share": 0.1, "nitrogen": 0}, "what": "one periodic stack of amorphous Ge₀.₉Ca₀.₁O₁.₉ and Si₃Ge(001), with two interfaces", "formula": "Ca4Ge64O100Si64", "method": "A stack is periodic, with two abrupt interfaces on Si₃Ge(001), and has no native oxide, interlayer, hydrogen or fixed charge. The insulator has just enough extra anions to take the electrons of the faces' cut bonds. The channel is an unstrained, ordered cell of eight atoms, and not a random alloy. The insulator was melted and quenched between the faces by the learned potential PET-MAD, with every mass set to 25 u, under restraints that keep the channel whole, its back bonds free of anions, the anions apart and the film unpolarised. Then r²SCAN relaxed it for up to about eight steps at one k-point, with the channel's inner planes held, and lined up the two sides by the potentials at their atoms. The insulator's edges are medians over 6 cells of the glass alone, which PET-MAD quenched and r²SCAN relaxed. They are from PBE0 with 1/ε∞ of exact exchange, in one snapshot of PET-MAD's zero-point and 300 K vibrations. The channel's edges are HSE06's at r²SCAN's lattice, with the valence edge raised as spin–orbit coupling raises r²SCAN's. The code is our DFT code, but for the channel's lattice and spin–orbit shift and the glass's ε∞, which are VASP's.", "check_against_measurements": {"summary": "This method failed its check, against internal photoemission from one group on 12 channels and photoemission from seven groups on silicon. Between channels, a change in the insulator's conduction edge over the channel's valence edge was 0.68 eV off (root mean square), where 0.5 was allowed and predicting no change gives 0.70. A change of insulator was 0.69 eV off for electrons, against 0.64, and 0.87 for holes, against 0.92. Without silica, both were about twice as far off as predicting no change. Against internal photoemission, the conduction edges of insulators other than silica lay 0.5 eV too low on silicon, on average, and 0.5 eV too high on germanium. Barriers for holes were 0.7 eV too high on average, and Al₂O₃'s and HfO₂'s on silicon 0.9 to 2.3 eV too high. Nine of the alloy channels weren't compared, SiGe among them. The channel's gap, which the barrier for electrons subtracts, is unchecked, as are the density, the permittivity and the bonds.", "properties": {}}, "caveats": ["The potential feels no long-range field, and it sets where the ions near the interface end up, and so the interface's dipole. Melting eight pairs again in r²SCAN moved their mean barriers by up to 0.7 eV, and the standard errors leave that out.", "A stack has a gap if r²SCAN gives it over 0.3 eV at its one k-point. The others are averaged in, and the mean is unsound if they are the majority.", "By our own rule, a cell is partly crystallised if its cations' strongest Bragg peak is over half a perfect crystal's. Glassy ones have 0.15 to 0.4 of it, and some lie between.", "The hybrid's gaps of these glasses can miss those of real films by about 2 eV either way. Silica's is 9.9 eV against a measured 8.9 (Afanas'ev and Stesmans, 2000)."], "this_stack": {"electron_barrier_ev": null, "hole_barrier_ev": null, "r2scan_gap_at_one_k_point_ev": 0.158}, "mean_of_all_stacks": {"electron_barrier_ev": null, "hole_barrier_ev": null, "percent_with_a_gap": 30.0}, "partly_crystallised": false, "strongest_bragg_peak_of_the_cations": 0.196, "mean_atom_of_the_channel_faces": {"bonds_to_insulator_anions": 2.25, "bonds_to_insulator_cations": 0.0, "bonds_along_the_face": 0.0, "share_with_under_four_bonds": 0.0}, "largest_force_left_ev_angstrom": 0.631, "quench_ps": 14.7, "structure_from_learned_potential": {"lattice_angstrom": [[10.99, 0.0, 0.0], [0.0, 10.99, 0.0], [0.0, 0.0, 33.704]], "sites_fractional": [["Si", 0.976, 0.9797, 0.4031], ["Si", 0.2618, 0.2648, 0.4015], ["Si", 0.0218, 0.5402, 0.4275], ["Si", 0.2288, 0.7376, 0.412], ["Si", 0.5382, 0.0163, 0.405], ["Si", 0.7384, 0.2242, 0.4081], ["Si", 0.4592, 0.4794, 0.4112], ["Si", 0.8447, 0.7332, 0.4338], ["Ge", 0.1084, 0.3825, 0.3681], ["Si", 0.3841, 0.1223, 0.3669], ["Ge", 0.1255, 0.8716, 0.3672], ["Si", 0.374, 0.6333, 0.3703], ["Ge", 0.6206, 0.3747, 0.3728], ["Si", 0.8667, 0.1185, 0.3637], ["Ge", 0.6436, 0.8569, 0.3706], ["Si", 0.8797, 0.6239, 0.3715], ["Si", 0.9965, 0.2478, 0.3263], ["Ge", 0.2533, 0.0002, 0.3265], ["Si", 0.9967, 0.7466, 0.3269], ["Ge", 0.2484, 0.5029, 0.3275], ["Si", 0.5019, 0.2525, 0.3265], ["Ge", 0.743, 0.9926, 0.3243], ["Si", 0.5017, 0.7513, 0.3282], ["Ge", 0.749, 0.5011, 0.3295], ["Si", 0.1236, 0.1264, 0.2853], ["Si", 0.3764, 0.3736, 0.2853], ["Si", 0.1236, 0.6264, 0.2853], ["Si", 0.3764, 0.8736, 0.2853], ["Si", 0.6236, 0.1264, 0.2853], ["Si", 0.8764, 0.3736, 0.2853], ["Si", 0.6236, 0.6264, 0.2853], ["Si", 0.8764, 0.8736, 0.2853], ["Si", 0.9986, 0.0014, 0.2455], ["Si", 0.2514, 0.2486, 0.2455], ["Si", 0.9986, 0.5014, 0.2455], ["Si", 0.2514, 0.7486, 0.2455], ["Si", 0.4986, 0.0014, 0.2455], ["Si", 0.7514, 0.2486, 0.2455], ["Si", 0.4986, 0.5014, 0.2455], ["Si", 0.7514, 0.7486, 0.2455], ["Ge", 0.1236, 0.3736, 0.2047], ["Si", 0.3764, 0.1264, 0.2047], ["Ge", 0.1236, 0.8736, 0.2047], ["Si", 0.3764, 0.6264, 0.2047], ["Ge", 0.6236, 0.3736, 0.2047], ["Si", 0.8764, 0.1264, 0.2047], ["Ge", 0.6236, 0.8736, 0.2047], ["Si", 0.8764, 0.6264, 0.2047], ["Si", 0.9986, 0.2486, 0.163], ["Ge", 0.2514, 0.0014, 0.163], ["Si", 0.9986, 0.7486, 0.163], ["Ge", 0.2514, 0.5014, 0.163], ["Si", 0.4986, 0.2486, 0.163], ["Ge", 0.7514, 0.0014, 0.163], ["Si", 0.4986, 0.7486, 0.163], ["Ge", 0.7514, 0.5014, 0.163], ["Si", 0.1236, 0.1264, 0.1223], ["Si", 0.3764, 0.3736, 0.1223], ["Si", 0.1236, 0.6264, 0.1223], ["Si", 0.3764, 0.8736, 0.1223], ["Si", 0.6236, 0.1264, 0.1223], ["Si", 0.8764, 0.3736, 0.1223], ["Si", 0.6236, 0.6264, 0.1223], ["Si", 0.8764, 0.8736, 0.1223], ["Si", 0.0075, 0.9937, 0.0843], ["Si", 0.2532, 0.2505, 0.0813], ["Si", 0.9982, 0.5037, 0.0825], ["Si", 0.2521, 0.7474, 0.0811], ["Si", 0.4962, 0.0025, 0.0818], ["Si", 0.752, 0.2503, 0.0812], ["Si", 0.5002, 0.4995, 0.0823], ["Si", 0.7445, 0.7513, 0.0833], ["Ge", 0.1237, 0.3795, 0.0414], ["Si", 0.3838, 0.13, 0.0395], ["Ge", 0.1213, 0.869, 0.0388], ["Si", 0.3914, 0.6364, 0.0426], ["Ge", 0.6216, 0.3709, 0.0388], ["Si", 0.889, 0.1225, 0.047], ["Ge", 0.6035, 0.8613, 0.0418], ["Si", 0.875, 0.6343, 0.0445], ["Si", 0.9945, 0.1823, 0.9905], ["Ge", 0.2327, 0.026, 0.001], ["Si", 0.9658, 0.7702, 1.0], ["Ge", 0.2761, 0.4945, 0.0038], ["Si", 0.4799, 0.2706, 0.9952], ["Ge", 0.7649, 0.9811, 0.0124], ["Si", 0.5504, 0.7619, 0.9796], ["Ge", 0.7329, 0.5299, 0.003], ["O", 0.2746, 0.9203, 0.8702], ["O", 0.7531, 0.8212, 0.5589], ["O", 0.0064, 0.546, 0.8233], ["O", 0.7643, 0.7768, 0.4748], ["O", 0.4159, 0.98, 0.7966], ["O", 0.9133, 0.8644, 0.4267], ["Ge", 0.1177, 0.4145, 0.6966], ["Ge", 0.5656, 0.5026, 0.7686], ["Ge", 0.8833, 0.3842, 0.9383], ["O", 0.4286, 0.7287, 0.954], ["O", 0.3645, 0.157, 0.848], ["O", 0.7151, 0.3573, 0.6748], ["O", 0.0162, 0.0708, 0.4392], ["Ge", 0.2279, 0.8791, 0.4993], ["O", 0.7648, 0.0108, 0.8985], ["O", 0.0925, 0.9846, 0.6652], ["O", 0.7471, 0.7311, 0.6442], ["Ge", 0.1792, 0.9831, 0.9091], ["O", 0.5183, 0.2394, 0.9475], ["Ca", 0.3797, 0.1851, 0.5426], ["O", 0.7043, 0.087, 0.9746], ["O", 0.8362, 0.3516, 0.7486], ["Ge", 0.8002, 0.1203, 0.9354], ["O", 0.5226, 0.8061, 0.512], ["O", 0.3265, 0.3473, 0.8956], ["Ge", 0.8464, 0.2127, 0.7727], ["O", 0.2414, 0.173, 0.678], ["O", 0.1549, 0.6403, 0.8883], ["Ge", 0.8465, 0.8456, 0.5131], ["O", 0.3121, 0.9594, 0.7177], ["O", 0.0417, 0.216, 0.5073], ["O", 0.8952, 0.6015, 0.5854], ["O", 0.0825, 0.5681, 0.7036], ["O", 0.1389, 0.1594, 0.9922], ["O", 0.5375, 0.3702, 0.7397], ["O", 0.7975, 0.2671, 0.914], ["Ge", 0.4827, 0.3429, 0.9098], ["O", 0.141, 0.7738, 0.7483], ["Ge", 0.0231, 0.6905, 0.5692], ["O", 0.5641, 0.3194, 0.8629], ["O", 0.8631, 0.0064, 0.5085], ["O", 0.8177, 0.572, 0.7089], ["Ge", 0.3871, 0.5967, 0.9287], ["O", 0.1482, 0.619, 0.425], ["Ge", 0.0658, 0.8336, 0.6524], ["O", 0.5667, 0.0686, 0.5205], ["Ge", 0.5855, 0.7875, 0.558], ["O", 0.5036, 0.3288, 0.5139], ["O", 0.0001, 0.1807, 0.7836], ["O", 0.1413, 0.3756, 0.7469], ["Ge", 0.4151, 0.8239, 0.6281], ["O", 0.1602, 0.9896, 0.7901], ["O", 0.2599, 0.3659, 0.5067], ["O", 0.9619, 0.7846, 0.6879], ["O", 0.4805, 0.9501, 0.4444], ["O", 0.2291, 0.7755, 0.5384], ["Ge", 0.1229, 0.6482, 0.8379], ["O", 0.7879, 0.6837, 0.8129], ["O", 0.0448, 0.4294, 0.46], ["Ge", 0.1386, 0.2578, 0.7803], ["Ge", 0.3208, 0.2778, 0.6474], ["O", 0.3726, 0.3698, 0.9898], ["Ge", 0.2948, 0.0193, 0.7645], ["O", 0.5129, 0.7193, 0.8105], ["O", 0.3403, 0.9882, 0.5109], ["O", 0.5244, 0.9955, 0.8761], ["Ge", 0.3993, 0.621, 0.8287], ["O", 0.1404, 0.5835, 0.5729], ["O", 0.681, 0.4668, 0.8014], ["Ge", 0.1916, 0.6782, 0.7108], ["Ge", 0.8184, 0.7209, 0.6908], ["O", 0.7985, 0.4572, 0.8674], ["Ge", 0.0693, 0.8632, 0.7819], ["Ge", 0.8413, 0.4147, 0.7006], ["Ge", 0.0032, 0.0701, 0.49], ["O", 0.2564, 0.812, 0.454], ["O", 0.5077, 0.4892, 0.9274], ["O", 0.1863, 0.3158, 0.8271], ["Ca", 0.4374, 0.2749, 0.7981], ["O", 0.931, 0.6282, 0.4547], ["O", 0.7776, 0.0914, 0.7461], ["Ge", 0.4916, 0.9576, 0.4952], ["O", 0.0501, 0.9014, 0.9094], ["Ge", 0.4048, 0.4433, 0.5005], ["Ge", 0.0275, 0.6143, 0.9189], ["Ge", 0.2476, 0.0174, 0.6728], ["Ge", 0.6574, 0.7739, 0.8219], ["O", 0.6302, 0.1233, 0.4238], ["Ge", 0.7806, 0.9344, 0.7573], ["O", 0.0232, 0.8127, 0.6035], ["O", 0.1015, 0.9645, 0.5107], ["O", 0.6829, 0.7955, 0.8729], ["O", 0.5774, 0.6285, 0.738], ["Ge", 0.561, 0.3771, 0.686], ["O", 0.2743, 0.9901, 0.9506], ["O", 0.4817, 0.7787, 0.6734], ["O", 0.6122, 0.8666, 0.9502], ["O", 0.3204, 0.2513, 0.5985], ["O", 0.1451, 0.1386, 0.8928], ["O", 0.9491, 0.1022, 0.9518], ["Ge", 0.6327, 0.9168, 0.9028], ["O", 0.4618, 0.5214, 0.4587], ["O", 0.0215, 0.6837, 0.9644], ["Ca", 0.908, 0.8799, 0.8685], ["O", 0.7614, 0.2278, 0.8177], ["O", 0.6789, 0.9121, 0.7973], ["O", 0.5271, 0.8798, 0.5951], ["O", 0.3913, 0.5606, 0.5363], ["O", 0.2542, 0.6413, 0.8094], ["O", 0.6237, 0.6412, 0.577], ["O", 0.866, 0.8717, 0.9862], ["O", 0.3342, 0.6208, 0.7235], ["O", 0.058, 0.7916, 0.8282], ["O", 0.7865, 0.4971, 0.9538], ["O", 0.4402, 0.4857, 0.8026], ["O", 0.5109, 0.5179, 0.6674], ["Ge", 0.704, 0.36, 0.8404], ["O", 0.3595, 0.6927, 0.605], ["O", 0.2034, 0.7609, 0.6662], ["Ge", 0.8663, 0.5855, 0.8455], ["O", 0.6338, 0.6443, 0.9845], ["O", 0.2094, 0.2156, 0.4447], ["Ge", 0.392, 0.9987, 0.8486], ["O", 0.9506, 0.3215, 0.981], ["O", 0.9759, 0.3631, 0.6782], ["O", 0.7417, 0.8267, 0.7215], ["O", 0.7965, 0.2704, 0.4486], ["O", 0.9742, 0.7575, 0.5251], ["O", 0.4713, 0.2632, 0.6675], ["Ge", 0.2413, 0.239, 0.8698], ["Ca", 0.6706, 0.2221, 0.4953], ["O", 0.9071, 0.6747, 0.8876], ["O", 0.2449, 0.4099, 0.6659], ["O", 0.0083, 0.4558, 0.9154], ["O", 0.3317, 0.9586, 0.6331], ["Ge", 0.4713, 0.6403, 0.6977], ["O", 0.2789, 0.181, 0.7661], ["O", 0.2541, 0.5487, 0.9527], ["Ge", 0.7668, 0.6843, 0.5957], ["Ge", 0.135, 0.3133, 0.4779], ["Ge", 0.2856, 0.6455, 0.5616], ["O", 0.9203, 0.9143, 0.7813], ["O", 0.3613, 0.3682, 0.4151], ["O", 0.3989, 0.6436, 0.8787]]}, "structure_after_r2scan": {"lattice_angstrom": [[10.99, 0.0, 0.0], [0.0, 10.99, 0.0], [0.0, 0.0, 33.704]], "sites_fractional": [["Si", 0.9919, 0.9707, 0.4018], ["Si", 0.2766, 0.2533, 0.4002], ["Si", 0.069, 0.5059, 0.4288], ["Si", 0.2483, 0.7266, 0.4111], ["Si", 0.5535, 0.9989, 0.4027], ["Si", 0.7452, 0.214, 0.4082], ["Si", 0.4713, 0.4686, 0.4115], ["Si", 0.8742, 0.7163, 0.4306], ["Ge", 0.1173, 0.3768, 0.3698], ["Si", 0.3953, 0.11, 0.3654], ["Ge", 0.1383, 0.8624, 0.3669], ["Si", 0.3891, 0.6266, 0.3704], ["Ge", 0.6288, 0.3668, 0.3729], ["Si", 0.8764, 0.1117, 0.3646], ["Ge", 0.6561, 0.8449, 0.363], ["Si", 0.8214, 0.6814, 0.3648], ["Si", 0.9974, 0.2481, 0.327], ["Ge", 0.2552, 0.9989, 0.3254], ["Si", 0.9953, 0.75, 0.3268], ["Ge", 0.252, 0.5044, 0.328], ["Si", 0.5038, 0.2511, 0.3262], ["Ge", 0.7494, 0.9993, 0.3223], ["Si", 0.5007, 0.7481, 0.3255], ["Ge", 0.7471, 0.5032, 0.3294], ["Si", 0.1236, 0.1264, 0.2853], ["Si", 0.3764, 0.3736, 0.2853], ["Si", 0.1236, 0.6264, 0.2853], ["Si", 0.3764, 0.8736, 0.2853], ["Si", 0.6236, 0.1264, 0.2853], ["Si", 0.8764, 0.3736, 0.2853], ["Si", 0.6236, 0.6264, 0.2853], ["Si", 0.8764, 0.8736, 0.2853], ["Si", 0.9986, 0.0014, 0.2455], ["Si", 0.2514, 0.2486, 0.2455], ["Si", 0.9986, 0.5014, 0.2455], ["Si", 0.2514, 0.7486, 0.2455], ["Si", 0.4986, 0.0014, 0.2455], ["Si", 0.7514, 0.2486, 0.2455], ["Si", 0.4986, 0.5014, 0.2455], ["Si", 0.7514, 0.7486, 0.2455], ["Ge", 0.1236, 0.3736, 0.2047], ["Si", 0.3764, 0.1264, 0.2047], ["Ge", 0.1236, 0.8736, 0.2047], ["Si", 0.3764, 0.6264, 0.2047], ["Ge", 0.6236, 0.3736, 0.2047], ["Si", 0.8764, 0.1264, 0.2047], ["Ge", 0.6236, 0.8736, 0.2047], ["Si", 0.8764, 0.6264, 0.2047], ["Si", 0.9986, 0.2486, 0.163], ["Ge", 0.2514, 0.0014, 0.163], ["Si", 0.9986, 0.7486, 0.163], ["Ge", 0.2514, 0.5014, 0.163], ["Si", 0.4986, 0.2486, 0.163], ["Ge", 0.7514, 0.0014, 0.163], ["Si", 0.4986, 0.7486, 0.163], ["Ge", 0.7514, 0.5014, 0.163], ["Si", 0.1236, 0.1264, 0.1223], ["Si", 0.3764, 0.3736, 0.1223], ["Si", 0.1236, 0.6264, 0.1223], ["Si", 0.3764, 0.8736, 0.1223], ["Si", 0.6236, 0.1264, 0.1223], ["Si", 0.8764, 0.3736, 0.1223], ["Si", 0.6236, 0.6264, 0.1223], ["Si", 0.8764, 0.8736, 0.1223], ["Si", 0.0091, 0.9927, 0.084], ["Si", 0.2486, 0.2532, 0.0819], ["Si", 0.9994, 0.5006, 0.0825], ["Si", 0.2545, 0.7452, 0.0799], ["Si", 0.4983, 0.0001, 0.0825], ["Si", 0.7535, 0.2485, 0.0802], ["Si", 0.499, 0.5012, 0.0809], ["Si", 0.7435, 0.7508, 0.0836], ["Ge", 0.1008, 0.3572, 0.0407], ["Si", 0.3793, 0.1278, 0.0422], ["Ge", 0.1222, 0.8676, 0.0378], ["Si", 0.3872, 0.6325, 0.0376], ["Ge", 0.621, 0.3697, 0.0374], ["Si", 0.8921, 0.1189, 0.0453], ["Ge", 0.6052, 0.8612, 0.0414], ["Si", 0.8702, 0.6289, 0.0448], ["Si", 0.9896, 0.1717, 0.9868], ["Ge", 0.2366, 0.0255, 0.0009], ["Si", 0.9642, 0.7636, 0.0013], ["Ge", 0.2576, 0.4776, 0.0077], ["Si", 0.4703, 0.2665, 0.9982], ["Ge", 0.769, 0.9726, 0.0128], ["Si", 0.5208, 0.7446, 0.9853], ["Ge", 0.7268, 0.5317, 0.0009], ["O", 0.2817, 0.8969, 0.8718], ["O", 0.7313, 0.8638, 0.5441], ["O", 0.0202, 0.5457, 0.8275], ["O", 0.7911, 0.7507, 0.4697], ["O", 0.4118, 0.9562, 0.7948], ["O", 0.9424, 0.8492, 0.4258], ["Ge", 0.1087, 0.3903, 0.6985], ["Ge", 0.5598, 0.4912, 0.7715], ["Ge", 0.8741, 0.3799, 0.9356], ["O", 0.4152, 0.7188, 0.9497], ["O", 0.3718, 0.1351, 0.8486], ["O", 0.7041, 0.3566, 0.6806], ["O", 0.0248, 0.0694, 0.4365], ["Ge", 0.2478, 0.867, 0.4978], ["O", 0.7441, 0.0011, 0.9032], ["O", 0.0792, 0.9601, 0.6633], ["O", 0.7081, 0.6588, 0.6559], ["Ge", 0.2001, 0.9635, 0.9132], ["O", 0.5113, 0.2272, 0.951], ["Ca", 0.4074, 0.1728, 0.5436], ["O", 0.6981, 0.0852, 0.9783], ["O", 0.8236, 0.3312, 0.7544], ["Ge", 0.7824, 0.1199, 0.9368], ["O", 0.518, 0.7972, 0.5097], ["O", 0.3214, 0.3248, 0.8968], ["Ge", 0.8341, 0.1927, 0.7781], ["O", 0.2409, 0.1353, 0.6769], ["O", 0.1664, 0.6395, 0.8919], ["Ge", 0.8475, 0.8362, 0.5107], ["O", 0.2957, 0.9292, 0.7181], ["O", 0.0715, 0.1892, 0.508], ["O", 0.8925, 0.5637, 0.5932], ["O", 0.0866, 0.5453, 0.7031], ["O", 0.1332, 0.1419, 0.9832], ["O", 0.5296, 0.3558, 0.7441], ["O", 0.78, 0.2631, 0.912], ["Ge", 0.4743, 0.3327, 0.9143], ["O", 0.1075, 0.7314, 0.7552], ["Ge", 0.0006, 0.6577, 0.5712], ["O", 0.5564, 0.317, 0.8674], ["O", 0.8766, 0.9977, 0.502], ["O", 0.8267, 0.5575, 0.7224], ["Ge", 0.3704, 0.5805, 0.9308], ["O", 0.1807, 0.6023, 0.4264], ["Ge", 0.046, 0.8072, 0.6523], ["O", 0.574, 0.0676, 0.5152], ["Ge", 0.6007, 0.7755, 0.5539], ["O", 0.5368, 0.3258, 0.5203], ["O", 0.99, 0.1638, 0.7886], ["O", 0.135, 0.3524, 0.7489], ["Ge", 0.4118, 0.7965, 0.6239], ["O", 0.1598, 0.9662, 0.7912], ["O", 0.2985, 0.3289, 0.5074], ["O", 0.9377, 0.7626, 0.6866], ["O", 0.499, 0.9319, 0.4416], ["O", 0.2666, 0.7784, 0.5393], ["Ge", 0.1246, 0.6596, 0.8428], ["O", 0.7911, 0.6647, 0.8205], ["O", 0.0868, 0.4163, 0.467], ["Ge", 0.131, 0.2332, 0.7819], ["Ge", 0.3188, 0.2463, 0.6491], ["O", 0.3571, 0.3573, 0.9901], ["Ge", 0.2898, 0.9976, 0.7638], ["O", 0.5246, 0.7064, 0.8171], ["O", 0.3485, 0.9898, 0.5048], ["O", 0.5319, 0.9514, 0.8689], ["Ge", 0.3979, 0.6179, 0.8304], ["O", 0.1341, 0.571, 0.5623], ["O", 0.6656, 0.4519, 0.8071], ["Ge", 0.1821, 0.6638, 0.7152], ["Ge", 0.7962, 0.6955, 0.6958], ["O", 0.811, 0.4415, 0.8688], ["Ge", 0.0582, 0.8473, 0.7849], ["Ge", 0.8316, 0.4044, 0.7081], ["Ge", 0.0206, 0.0506, 0.4872], ["O", 0.2789, 0.801, 0.4521], ["O", 0.4922, 0.4745, 0.9356], ["O", 0.192, 0.2892, 0.8274], ["Ca", 0.4165, 0.2758, 0.8004], ["O", 0.9546, 0.5941, 0.4407], ["O", 0.7567, 0.0752, 0.753], ["Ge", 0.5026, 0.948, 0.4928], ["O", 0.0791, 0.8756, 0.9222], ["Ge", 0.4322, 0.4299, 0.5036], ["Ge", 0.0543, 0.5911, 0.9259], ["Ge", 0.2355, 0.9793, 0.6711], ["Ge", 0.6674, 0.7599, 0.8321], ["O", 0.6412, 0.1079, 0.4197], ["Ge", 0.7732, 0.916, 0.7612], ["O", 0.0478, 0.7819, 0.6023], ["O", 0.1052, 0.9277, 0.503], ["O", 0.6901, 0.7753, 0.8835], ["O", 0.5735, 0.6101, 0.7381], ["Ge", 0.5485, 0.3616, 0.6904], ["O", 0.3008, 0.9925, 0.9519], ["O", 0.4703, 0.7604, 0.6716], ["O", 0.5767, 0.8695, 0.9569], ["O", 0.3339, 0.2278, 0.6002], ["O", 0.1487, 0.1074, 0.8912], ["O", 0.9361, 0.0948, 0.9469], ["Ge", 0.6176, 0.8987, 0.9092], ["O", 0.4813, 0.5025, 0.4594], ["O", 0.0255, 0.6675, 0.9692], ["Ca", 0.9096, 0.8657, 0.8939], ["O", 0.7554, 0.2149, 0.8236], ["O", 0.6951, 0.8935, 0.8061], ["O", 0.5184, 0.8561, 0.5911], ["O", 0.3877, 0.5477, 0.5349], ["O", 0.2574, 0.6716, 0.8144], ["O", 0.6418, 0.6337, 0.5719], ["O", 0.8646, 0.8608, 0.9825], ["O", 0.3302, 0.6217, 0.7274], ["O", 0.0385, 0.7943, 0.8339], ["O", 0.7843, 0.4977, 0.9517], ["O", 0.4229, 0.4865, 0.8006], ["O", 0.4803, 0.493, 0.6716], ["Ge", 0.701, 0.3478, 0.8464], ["O", 0.3392, 0.6651, 0.607], ["O", 0.1863, 0.7505, 0.6723], ["Ge", 0.8813, 0.5756, 0.852], ["O", 0.6291, 0.6452, 0.9812], ["O", 0.2278, 0.1971, 0.4425], ["Ge", 0.3934, 0.9753, 0.8468], ["O", 0.929, 0.306, 0.9777], ["O", 0.9611, 0.3439, 0.6845], ["O", 0.7271, 0.81, 0.7265], ["O", 0.7952, 0.2639, 0.4493], ["O", 0.9628, 0.7377, 0.5274], ["O", 0.466, 0.2411, 0.6729], ["Ge", 0.2449, 0.2122, 0.8709], ["Ca", 0.7078, 0.2106, 0.5034], ["O", 0.9261, 0.6565, 0.8946], ["O", 0.2307, 0.3717, 0.6668], ["O", 0.014, 0.4389, 0.9168], ["O", 0.3253, 0.9292, 0.6322], ["Ge", 0.4643, 0.6279, 0.6984], ["O", 0.2713, 0.1585, 0.766], ["O", 0.2314, 0.5327, 0.953], ["Ge", 0.7749, 0.6899, 0.6043], ["Ge", 0.1676, 0.2873, 0.4805], ["Ge", 0.2793, 0.634, 0.5594], ["O", 0.9271, 0.9169, 0.7711], ["O", 0.3678, 0.3625, 0.4143], ["O", 0.3976, 0.5867, 0.8792]]}, "definitions": "The barrier for holes is the channel's valence edge less the insulator's, and that for electrons is the insulator's conduction edge less the channel's. By our own rule, the glass's valence edge passes over one filled level for every 20 anions, which in oxides usually puts it 0.2 to 0.7 eV under the highest, and with nitrogen can put it further. Its conduction edge passes over up to as many empty levels that are spread over fewer than ten atoms.", "notes_on_the_results": {"why_null": "Most of this design's stacks have no gap, so charge can cross their interfaces and pin the line-up. The mean barriers are left null, as are those of each stack with no gap."}, "run_times": ["r²SCAN and HSE06 on the channel's crystal in our DFT code (8 atoms): 120 s on 16 vCPUs (Intel Xeon).", "melt, quench and vibrations of the glass with PET-MAD, 6 runs (116 atoms): 1,270 to 2,792 s each on 4 vCPUs (AMD EPYC, Intel Xeon).", "r²SCAN relaxation of the glass in our DFT code, 6 runs (116 atoms): 188 to 1,297 s each on 16 vCPUs (AMD EPYC, Intel Xeon).", "levels of the glass in our DFT code, once with HSE06 and twice with dielectric-dependent PBE0, 6 runs (116 atoms): 676 to 1,976 s each on 16 vCPUs (AMD EPYC, Intel Xeon).", "melt and quench of the insulator on the channel with PET-MAD, 10 runs (232 atoms): 1,147 to 1,964 s each on 16 vCPUs (AMD EPYC).", "r²SCAN relaxation of the stack in our DFT code, 10 runs (232 atoms): 251 to 409 s each on 16 vCPUs (AMD EPYC, Intel Xeon)."]}